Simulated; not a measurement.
{"formula": "RbLiCrO4", "space_group": "P6_3", "property": "spin–orbit splittings at the band edges", "method": {"name": "r²SCAN with spin–orbit coupling", "program": "dft", "known_error": "In our tests on 11 semiconductors with no atom heavier than tellurium, r²SCAN's split-off energies were typically 5% under the measured ones (in Carrier and Wei, arXiv:cond-mat/0403409), while its gaps are usually too narrow, and its spin splittings have had only one test against measurement (Sakano et al., arXiv:1205.3005)."}, "notes": ["The bands, and so the gap, were made self-consistent with spin–orbit coupling, with no atom moved.", "Coordinates of k are in the reciprocal axes of the conventional cell.", "The remaining notes are on the crystal's structure and ground state.", "In a chromate or an alkali metal's vanadate, the gap in r²SCAN can be too wide, as four were by 15 to 23% in our tests."], "structure": {"cell": {"a": 5.363, "c": 9.194}, "sites": [["Rb", "2a", 0, 0, 0], ["Li", "2b", "1/3", "2/3", 0.1846], ["Cr", "2b", "1/3", "2/3", 0.7965], ["O", "2b", "1/3", "2/3", 0.9751], ["O", "6c", 0.0371, 0.384, 0.7396]], "relaxed_in": "r²SCAN", "starting_structure": "a calculated one from the Materials Project"}, "values": {"r²SCAN_gap_without_the_coupling_eV": 3.27, "r²SCAN_gap_with_the_coupling_eV": 3.26, "valence_top_at": "near k = (0, 0, 0.33)", "conduction_bottom_at": "K", "valence_spin_splitting_meV": 11, "conduction_spin_splitting_meV": 0}, "ground_state": {"method": "r²SCAN", "program": "dft", "energy_above_hull_meV_per_atom": 0, "magnetic_order": "none"}, "notes_on_the_results": {"notes": ["Without the coupling, neither edge is a threefold level that lies clear of the other bands, so no split-off energy is given.", "Spins at the valence edge: the band's two branches lie 11 meV apart. The edge lies 0.114 Å⁻¹ from A, where time reversal makes them meet, and 32 meV higher than the band there. That is more than the splitting, so the edge has been moved by something else, and no linear coefficient describes it.", "Spins at the conduction edge: the band's two branches lie within 1 meV of each other. The edge is a valley away from the k-points at which time reversal makes them meet, so it has no linear coefficient."]}, "run_times": {"this_property": ["r²SCAN+SOC single point with band energies (14 atoms, 75 k-points, with a search for the band edges over many further k-points): 26 s on 16 vCPUs (AMD EPYC)."]}}